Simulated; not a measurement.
{"formula": "Cs2RbBiF6", "space_group": "Fm-3m", "property": "infrared spectrum", "method": {"name": "r²SCAN, from the harmonic vibrations at Γ and the Born charges", "program": "dft", "known_error": "In our tests of r²SCAN on 200 measured infrared and Raman lines of 41 crystals, half of the frequencies were within 1.6% and nine in ten within 7%, soft ones worst, but no intensity was compared with a measurement."}, "notes": ["By symmetry, the optical modes are A1g + Eg + 2T2g, seen in Raman spectra alone; 4T1u, seen in infrared spectra alone; and T1g + T2u, seen in neither.", "Only a few kinds of bond are examined in naming a mode's motion, so it may also stretch others.", "The lines are at their harmonic, transverse frequencies, and a negative one is imaginary. Stability away from Γ wasn't calculated. Intensities are areas, averaged over directions and for a mole of the formula as it's written. A relative one has the largest as 100, and is null where symmetry forbids the line. Only the main shares of the kinetic energy are given.", "The values leave out spin–orbit coupling.", "The remaining notes are on the crystal's structure and ground state.", "A real form can lie above another if it is made at high pressure or temperature. DFT can also misrank two forms, as r²SCAN puts rutile above anatase, and hcp Co above bcc.", "Without spin–orbit coupling, the gap in r²SCAN of a compound of Pb, Bi or Po can be far wider than the real one, as it is in PbTe and Bi₂Te₃.", "With spin–orbit coupling a gap in r²SCAN is usually too narrow, so it needn't be nearer the real one than the gap without."], "caution": "Some of these results are doubtful; see the notes after them.", "values": {"infrared_active_lines": 4, "strongest_line_cm-1": null, "as_calculated_for_the_unstable_structure": {"strongest_line_cm-1": 306, "its_intensity_km_per_mol": 1872, "total_intensity_km_per_mol": 2195, "highest_polar_longitudinal_frequency_cm-1": 396, "lines": [{"frequency_cm-1": -77, "symmetry": "T1g", "relative_intensity": null, "raman_active": false, "kinetic_energy": "F 100%", "motion": "turns BiF₆ groups"}, {"frequency_cm-1": -47, "symmetry": "T1u", "relative_intensity": 17, "raman_active": false, "kinetic_energy": "F 68%, Cs 29%"}, {"frequency_cm-1": 17, "symmetry": "T2g", "relative_intensity": null, "raman_active": true, "kinetic_energy": "Cs 94%"}, {"frequency_cm-1": 24, "symmetry": "T2u", "relative_intensity": null, "raman_active": false, "kinetic_energy": "F 100%", "motion": "bends BiF₆ groups"}, {"frequency_cm-1": 65, "symmetry": "T1u", "relative_intensity": 0, "raman_active": false, "kinetic_energy": "Cs 32%, F 25%, Rb 23%"}, {"frequency_cm-1": 134, "symmetry": "T1u", "relative_intensity": 0, "raman_active": false, "kinetic_energy": "Rb 62%, Bi 33%"}, {"frequency_cm-1": 139, "symmetry": "T2g", "relative_intensity": null, "raman_active": true, "kinetic_energy": "F 94%", "motion": "bends BiF₆ groups"}, {"frequency_cm-1": 306, "symmetry": "T1u", "relative_intensity": 100, "raman_active": false, "kinetic_energy": "F 85%", "motion": "stretches Bi–F antisymmetrically"}, {"frequency_cm-1": 379, "symmetry": "Eg", "relative_intensity": null, "raman_active": true, "kinetic_energy": "F 100%", "motion": "stretches Bi–F antisymmetrically"}, {"frequency_cm-1": 469, "symmetry": "A1g", "relative_intensity": null, "raman_active": true, "kinetic_energy": "F 100%", "motion": "stretches Bi–F symmetrically"}]}}, "structure": {"cell": {"a": 9.813}, "sites": [["Cs", "8c", 0.25, 0.25, 0.25], ["Rb", "4a", 0, 0, 0], ["Bi", "4b", 0.5, 0.5, 0.5], ["F", "24e", 0.2703, 0, 0]], "relaxed_in": "r²SCAN", "starting_structure": "a measured one from the Crystallography Open Database"}, "ground_state": {"method": "r²SCAN", "program": "dft", "energy_above_hull_meV_per_atom": 19, "magnetic_order": "none"}, "notes_on_the_results": {"notes": ["No line or strength counts as a value, since the structure is unstable.", "The Born charges, as means over directions and each element's atoms, are 1.27 for Cs, 1.34 for Rb, 3.68 for Bi and −1.26 for F. A line's dipole needn't follow from the mean Born charges, since their principal values run from −2.20 to −0.79 for F.", "An imaginary frequency means that in r²SCAN the crystal would distort along that vibration. Moving the atoms along the vibration at 77i cm⁻¹ would lower the space group to I4/m, R-3 or C2/m, or further, depending on how its components are combined.", "The remaining notes are on the crystal's structure and ground state.", "The crystal lies 19 meV per atom above another structure of this formula, one from Alexandria in space group P2_1/c."]}, "run_times": {"this_property": ["r²SCAN DFPT Γ-point phonons, permittivity and Born charges with their ground state (10 atoms, 4×4×4 k-mesh, further k-points of its own for the field's response): 22 s on 16 vCPUs (AMD EPYC)."]}}